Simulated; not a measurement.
{"series": "Capture at the levels of Cl_C–O_i in 4H-SiC", "what_changes": "the charge", "about": "These values are gathered from the members' own records, and the series may have further members that aren't given here. A pair of members is compared in the methods that have both. The methods disagree on it if two put it in opposite orders, each by more than any stated margin, and it's otherwise too close to tell if one is within that margin. Signs are counted likewise. A percentage is null where the mean size is within the margin. Agreement between methods doesn't show that they're right.", "quantities": [{"quantity": "the level above the valence band, in eV", "methods_and_checks": ["DFT, in supercells of 120 to 224 sites, with the screened hybrid HSE06, r²SCAN with 1/ε∞ of exact exchange (DD-r²SCAN), the middle-range hybrid HISS and plain r²SCAN. Each has its own band edges and its own curves, along the line between the two charges' minima. A small v is a vacancy. HSE06's levels passed their lab check, missing 55 measured ones, mostly in Si, Ge and GaN, by 0.13 eV on average (10% of the gap), while HISS's and r²SCAN's failed it. HSE06's differences within a host missed by 0.14 eV, nearly their own mean size, its only three in oxides were about 0.4 eV too shallow, and no gate oxide or silicon nitride was checked."], "members": [{"member": "(+3/+2)", "note": "It lies on the quasi-cubic site of C. +2 is never the stable charge. Its own record has further notes. At the charge +3 the two parts aren't bonded to each other, but lie on opposite sides of one Si. At the charge +2 the two parts aren't bonded to each other, but lie on opposite sides of one Si.", "HSE06": 1.98, "DD-r²SCAN": 2.08, "HISS": 2.35, "r²SCAN": 1.51}, {"member": "(+1/0)", "note": "It lies on the quasi-cubic site of C.", "HSE06": 2.65, "DD-r²SCAN": 2.75}, {"member": "(0/-1)", "note": "It lies on the quasi-cubic site of C. It's outside the gap in r²SCAN.", "HSE06": 3.05, "DD-r²SCAN": 3.25, "r²SCAN": 2.63}]}, {"quantity": "the mean of the two charges' relaxation energies, in eV", "methods_and_checks": ["DFT, in supercells of 120 to 224 sites, with the screened hybrid HSE06, r²SCAN with 1/ε∞ of exact exchange (DD-r²SCAN), the middle-range hybrid HISS and plain r²SCAN. Each has its own band edges and its own curves, along the line between the two charges' minima. A small v is a vacancy. These missed their lab check: 20 in HSE06, mostly in GaN, were too large by 0.17 eV on average (53% of their mean), as an offset and not a factor, though changes within a host were good to 28%."], "members": [{"member": "(+3/+2)", "note": "It lies on the quasi-cubic site of C. +2 is never the stable charge. Its own record has further notes. At the charge +3 the two parts aren't bonded to each other, but lie on opposite sides of one Si. At the charge +2 the two parts aren't bonded to each other, but lie on opposite sides of one Si.", "HSE06": 0.44, "DD-r²SCAN": 0.55, "HISS": 0.57, "r²SCAN": 0.44}, {"member": "(+1/0)", "note": "It lies on the quasi-cubic site of C.", "HSE06": 0.51, "DD-r²SCAN": 0.61, "r²SCAN": 0.51}, {"member": "(0/-1)", "note": "It lies on the quasi-cubic site of C.", "HSE06": 0.37, "DD-r²SCAN": 0.42, "r²SCAN": 0.33}], "agreement": {"margin": 0.03, "all methods": {"on_each_member's_sign": {"disagree": 0}, "on_each_pair's_order": {"disagree": 0}}, "DD-r²SCAN against HSE06": {"on_each_member's_sign": {"disagree": 0}, "on_each_pair's_order": {"disagree": 0}, "mean_difference": 0.0867, "mean_absolute_difference_as_percent_of_the_mean_size": 19.7, "mean_absolute_difference_in_changes_between_members_as_percent_of_their_mean_size": 42.9}, "r²SCAN against HSE06": {"on_each_member's_sign": {"disagree": 0}, "on_each_pair's_order": {"disagree": 0}, "mean_difference": -0.0133, "mean_absolute_difference_in_changes_between_members_as_percent_of_their_mean_size": 28.6}}}, {"quantity": "the classical barrier to capturing an electron, in eV, where the level is in the gap and the curves give one under 2.5", "methods_and_checks": ["DFT, in supercells of 120 to 224 sites, with the screened hybrid HSE06, r²SCAN with 1/ε∞ of exact exchange (DD-r²SCAN), the middle-range hybrid HISS and plain r²SCAN. Each has its own band edges and its own curves, along the line between the two charges' minima. A small v is a vacancy. These missed their lab check: half of 16 in HSE06 were 0.12 to 2.3 eV where the measured activation energy is under 0.09, so a high one doesn't show that the real capture is slow."], "members": [{"member": "(+3/+2)", "note": "It lies on the quasi-cubic site of C. +2 is never the stable charge. Its own record has further notes. At the charge +3 the two parts aren't bonded to each other, but lie on opposite sides of one Si. At the charge +2 the two parts aren't bonded to each other, but lie on opposite sides of one Si. HSE06's is not found, as the level stops moving. In HSE06 the carrier moves to other atoms on the way to the conduction band, and the curves follow it."}, {"member": "(+1/0)", "note": "It lies on the quasi-cubic site of C. HSE06's, DD-r²SCAN's and r²SCAN's rest on an extended curve.", "HSE06": 0.01, "DD-r²SCAN": 0.07, "r²SCAN": 0.0}, {"member": "(0/-1)", "note": "It lies on the quasi-cubic site of C.", "HSE06": 0.05, "DD-r²SCAN": 0.01}], "agreement": {"margin": 0.03, "all methods": {"on_each_member's_sign": {"agree": 0, "disagree": 0}, "on_each_pair's_order": {"agree": 0}}, "DD-r²SCAN against HSE06": {"on_each_member's_sign": {"agree": 0, "disagree": 0}, "on_each_pair's_order": {"agree": 0}, "mean_difference": 0.01, "mean_absolute_difference_as_percent_of_the_mean_size": 166.7, "mean_absolute_difference_in_changes_between_members_as_percent_of_their_mean_size": 250.0}}}, {"quantity": "the classical barrier to capturing a hole, in eV, where the level is in the gap and the curves give one under 2.5", "methods_and_checks": ["DFT, in supercells of 120 to 224 sites, with the screened hybrid HSE06, r²SCAN with 1/ε∞ of exact exchange (DD-r²SCAN), the middle-range hybrid HISS and plain r²SCAN. Each has its own band edges and its own curves, along the line between the two charges' minima. A small v is a vacancy. These missed their lab check: half of 16 in HSE06 were 0.12 to 2.3 eV where the measured activation energy is under 0.09, so a high one doesn't show that the real capture is slow."], "members": [{"member": "(+3/+2)", "note": "It lies on the quasi-cubic site of C. +2 is never the stable charge. Its own record has further notes. At the charge +3 the two parts aren't bonded to each other, but lie on opposite sides of one Si. At the charge +2 the two parts aren't bonded to each other, but lie on opposite sides of one Si. HSE06's, DD-r²SCAN's and HISS's rest on an extended curve."}, {"member": "(+1/0)", "note": "It lies on the quasi-cubic site of C. HSE06's is over 2.5."}, {"member": "(0/-1)", "note": "It lies on the quasi-cubic site of C. HSE06's is over 2.5."}]}]}